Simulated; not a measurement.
{"material": "amorphous SiO₂/largely crystalline HfO₂ with an oxide layer of 75% Ta and 25% V", "family": "dipole layers between amorphous silica and largely crystalline hafnia", "design": {"dopant": "Ta", "codopant": "V", "share": 25}, "added_cations_1e14_per_cm2": {"Ta": 5.44, "V": 1.81}, "method": "Learned potentials made this structure. NEP89 quenched the two films, and PET-MAD relaxed them, and then, with every mass set to 25 u, melted the middle of the stack at 5000 K, held it at 3200 K for 4.5 ps, cooled it to 1400 K in 9 ps and then to 100 K, and relaxed it. r²SCAN at 500 eV (PAW, Γ point, dipole correction) then relaxed it for up to 12 steps, towards 0.12 eV/Å. Atoms tagged 0 stayed where the potentials put them, and those tagged 2 moved as one body. The undoped stacks' and crystalline oxides' values were calculated beforehand in the DFT code, with the same PAW files. A threshold shift is the vacuum step of a blank, which is the same stack with a layer of HfO₂, less this stack's.", "check_against_measurements": "This method missed its check: for six elements, differences between mean shifts were 0.32 V off, where 0.25 was allowed and predicting no change gives 0.44. That supports a large change's direction, and not its size. The other quantities are unchecked. No measured shift was compared for V.", "limits": "There is no silicon channel, gate metal or fixed charge, and the layer was put at the interface by hand. The potentials have no explicit long-range electrostatics. PET-MAD's energies favour large dipoles more than r²SCAN's do, so it probably exaggerates differences between layers. The slab's free faces can set its gap. The melt's height is fixed by an assumed volume for each oxide, which the added thickness mostly repeats.", "note": "This is one small glass. Its step scatters from glass to glass by 0.6 to 1.2 V, depending on the layer, so only the mean of many is a prediction. A state's shares are as the DFT code divides it among the atoms, and another division would give other shares.", "zero_of_the_shifts": "The blank only adds HfO₂ to HfO₂, which should shift nothing, yet its vacuum step lies 0.26 ± 0.05 V from that of the stack with no layer, for an unknown cause. So the zero of these shifts is unsure by about that much, and those from the blank were mostly more negative than the measured ones. This layer's mean shift is negative from the blank and positive from the stack with no layer, so the calculation doesn't show which way it moves a threshold.", "threshold_shift_of_all_cells_V": {"mean": -0.199, "standard_error": 0.051, "cells": 126, "mean_from_the_stack_with_no_layer": 0.058}, "r2SCAN": {"vacuum_step_hafnia_less_silica_eV": -1.266, "slab_gap_eV": 2.386, "highest_filled_state_shares": {"Si": 0.0, "O": 0.94, "Hf": 0.06, "V": 0.0, "Ta": 0.0}, "lowest_empty_state_shares": {"Si": 0.0, "O": 0.21, "Hf": 0.02, "V": 0.74, "Ta": 0.02}, "threshold_shift_V": -0.586, "largest_force_left_eV_per_angstrom": 0.116, "dopants": {"Ta": {"effective_coordination_number": 4.84, "oxygen_bond_angstrom": 1.929, "share_of_its_oxygens_on_Si": 0.13, "share_of_its_oxygens_on_Hf": 0.48}, "V": {"effective_coordination_number": 4.05, "oxygen_bond_angstrom": 1.756, "share_of_its_oxygens_on_Si": 0.0, "share_of_its_oxygens_on_Hf": 0.78}}, "Si_O_Si_bridges": 46, "oxygens_on_one_Si": 4, "O_O_bonds": 0}, "structure_from_the_learned_potentials": {"cell_angstrom": [10.5, 10.5, 30.0], "elements": "Si Si Si O O O O O Si O O O O O O O O O Si O Si O O O Si O O O O O Si O Si O O Si Si O Si Si Si O O O Si O O O Si O O Si O Si Si O O O O O O O O Si O O O Si Si O Si Si Hf O O Hf Hf O Hf O O O O O O Hf O Hf O Hf Hf O O Hf Hf O O O O Hf O O Hf O O O O Hf Hf Hf O Hf O O O O O Hf O O O O O Hf O Hf Hf O Hf O O O Hf O Hf O O O O O Hf O O O O O O O O O O V Ta O V Ta O O O Ta O Ta O O O O O O O O Ta Ta", "tags": "1010001100100101101101001010101101011000111101100110110100011001010110001221222122211212222212121222111211211122111121211121212211112222212111211111111111111111111111111111", "positions_angstrom": [[4.661, 8.028, 11.678], [5.356, 6.507, 5.999], [5.475, 1.753, 9.307], [4.18, 5.397, 5.838], [1.628, 4.806, 5.766], [1.114, 8.47, 7.933], [4.654, 2.794, 10.233], [2.659, 3.382, 11.903], [8.049, 5.33, 6.211], [6.78, 2.412, 8.664], [8.099, 2.294, 14.322], [6.089, 2.103, 6.147], [2.906, 4.525, 8.062], [2.238, 1.85, 9.83], [0.042, 10.028, 6.134], [8.349, 2.966, 11.667], [3.993, 5.17, 14.819], [6.75, 5.894, 5.406], [2.906, 5.61, 9.272], [5.335, 9.394, 12.269], [1.043, 8.726, 6.341], [5.181, 7.944, 10.098], [2.514, 9.02, 5.782], [9.442, 9.755, 8.467], [0.636, 1.846, 9.616], [4.476, 9.098, 7.685], [3.01, 8.227, 11.806], [7.927, 3.803, 6.719], [0.987, 9.965, 12.717], [8.487, 1.21, 6.916], [9.374, 4.036, 10.913], [10.462, 3.254, 9.998], [0.017, 8.71, 9.091], [9.995, 4.917, 12.136], [3.513, 2.834, 6.125], [10.424, 0.645, 12.367], [7.91, 1.79, 12.743], [0.571, 7.324, 5.68], [4.574, 1.642, 6.498], [4.758, 7.742, 8.519], [3.313, 2.243, 10.97], [0.02, 0.906, 10.774], [5.843, 0.48, 10.232], [3.818, 0.994, 11.877], [0.358, 5.767, 6.119], [8.81, 0.436, 12.579], [0.986, 9.07, 10.312], [5.62, 6.753, 7.582], [9.351, 6.058, 8.645], [1.564, 5.405, 10.213], [8.76, 5.032, 9.78], [4.083, 9.208, 6.104], [3.845, 5.379, 10.65], [0.348, 6.053, 12.962], [9.804, 0.37, 7.338], [9.661, 7.405, 9.455], [4.896, 7.964, 5.38], [0.142, 5.61, 7.74], [4.504, 1.344, 8.103], [6.352, 1.372, 12.636], [1.927, 5.596, 12.872], [0.369, 1.413, 8.043], [4.37, 0.25, 5.68], [2.507, 4.953, 11.528], [9.456, 5.36, 5.384], [0.401, 7.507, 12.271], [3.315, 7.041, 8.685], [1.426, 8.666, 11.808], [5.351, 0.415, 11.788], [8.207, 6.273, 7.531], [3.06, 4.377, 6.439], [7.349, 2.369, 7.128], [6.305, 5.943, 18.403], [9.836, 5.257, 24.564], [6.34, 8.064, 24.619], [8.082, 8.204, 20.591], [1.09, 9.215, 24.188], [9.838, 0.007, 24.565], [8.087, 3.964, 24.193], [10.274, 6.139, 14.442], [1.088, 7.745, 22.798], [1.087, 5.22, 22.606], [2.837, 5.257, 24.56], [10.311, 1.66, 16.358], [1.286, 7.615, 19.36], [2.838, 1.381, 23.09], [0.182, 1.918, 13.363], [8.09, 9.214, 24.193], [6.335, 2.814, 24.62], [6.337, 1.378, 23.095], [1.088, 3.965, 24.188], [8.086, 2.493, 22.806], [4.652, 2.442, 19.086], [2.839, 6.631, 23.09], [9.18, 4.764, 19.74], [4.597, 10.47, 22.607], [6.943, 4.31, 19.88], [2.839, 8.067, 24.615], [4.594, 5.221, 22.608], [4.589, 3.964, 24.19], [2.597, 6.751, 17.457], [4.636, 5.222, 19.348], [1.045, 9.702, 20.513], [8.089, 7.744, 22.804], [9.017, 4.145, 15.768], [8.344, 5.762, 17.938], [8.087, 5.218, 22.61], [2.502, 5.711, 19.277], [8.998, 6.201, 15.983], [4.445, 0.58, 20.323], [4.591, 7.745, 22.802], [9.836, 1.378, 23.093], [3.121, 9.4, 20.642], [9.835, 3.53, 21.119], [4.398, 7.839, 14.98], [6.06, 1.924, 20.902], [8.088, 10.468, 22.61], [6.989, 2.451, 18.89], [6.338, 5.255, 24.567], [4.779, 7.592, 18.672], [5.456, 6.386, 16.649], [7.953, 0.528, 19.177], [1.087, 10.47, 22.606], [9.916, 0.992, 18.29], [9.841, 8.066, 24.616], [4.59, 8.008, 20.576], [4.592, 9.215, 24.191], [1.086, 2.494, 22.799], [1.117, 2.927, 20.538], [1.393, 2.16, 18.563], [5.829, 9.621, 20.249], [1.399, 3.668, 15.099], [6.34, 6.628, 23.094], [4.589, 2.495, 22.8], [9.838, 6.63, 23.092], [6.339, 0.005, 24.569], [2.84, 0.007, 24.558], [0.646, 9.824, 18.466], [2.836, 2.817, 24.614], [5.569, 9.404, 16.912], [4.858, 3.822, 20.735], [2.749, 1.487, 21.048], [9.839, 2.816, 24.617], [9.797, 9.021, 20.972], [9.157, 6.544, 20.67], [2.894, 1.731, 16.357], [6.516, 4.612, 14.6], [2.865, 4.008, 20.58], [2.523, 9.06, 16.802], [4.913, 2.704, 15.302], [3.495, 0.406, 18.514], [3.033, 1.96, 17.989], [7.234, 9.932, 17.741], [10.43, 7.487, 16.877], [1.248, 8.137, 17.702], [10.192, 2.83, 15.013], [8.836, 10.065, 16.941], [6.363, 6.978, 20.962], [6.484, 3.961, 17.351], [4.172, 8.079, 16.82], [0.089, 1.048, 20.363], [6.683, 3.08, 15.685], [5.275, 6.871, 12.685], [7.415, 6.99, 15.057], [6.81, 1.452, 17.049], [3.046, 6.689, 20.974], [0.718, 4.738, 19.303], [8.944, 2.852, 18.632], [7.52, 8.216, 18.633], [3.155, 4.005, 17.475], [5.633, 6.38, 14.541], [3.239, 3.714, 15.662]]}, "structure_after_r2SCAN": {"cell_angstrom": [10.5, 10.5, 30.0], "elements": "Si Si Si O O O O O Si O O O O O O O O O Si O Si O O O Si O O O O O Si O Si O O Si Si O Si Si Si O O O Si O O O Si O O Si O Si Si O O O O O O O O Si O O O Si Si O Si Si Hf O O Hf Hf O Hf O O O O O O Hf O Hf O Hf Hf O O Hf Hf O O O O Hf O O Hf O O O O Hf Hf Hf O Hf O O O O O Hf O O O O O Hf O Hf Hf O Hf O O O Hf O Hf O O O O O Hf O O O O O O O O O O V Ta O V Ta O O O Ta O Ta O O O O O O O O Ta Ta", "tags": "1010001100100101101101001010101101011000111101100110110100011001010110001221222122211212222212121222111211211122111121211121212211112222212111211111111111111111111111111111", "positions_angstrom": [[4.688, 8.097, 11.615], [5.356, 6.507, 5.999], [5.474, 1.759, 9.301], [4.18, 5.397, 5.838], [1.628, 4.806, 5.766], [1.114, 8.47, 7.933], [4.657, 2.796, 10.231], [2.697, 3.405, 11.921], [8.049, 5.33, 6.211], [6.78, 2.412, 8.664], [8.152, 2.377, 14.176], [6.089, 2.103, 6.147], [2.906, 4.525, 8.062], [2.247, 1.825, 9.868], [0.042, 10.028, 6.134], [8.375, 2.953, 11.564], [4.048, 5.27, 14.536], [6.75, 5.894, 5.406], [2.924, 5.606, 9.257], [5.374, 9.424, 12.263], [1.043, 8.726, 6.341], [5.208, 8.012, 10.053], [2.514, 9.02, 5.782], [9.442, 9.755, 8.467], [0.653, 1.84, 9.601], [4.476, 9.098, 7.685], [3.045, 8.283, 11.742], [7.927, 3.803, 6.719], [1.012, 9.999, 12.665], [8.487, 1.21, 6.916], [9.421, 4.033, 10.884], [10.53, 3.266, 9.991], [0.017, 8.71, 9.091], [10.04, 4.903, 12.123], [3.513, 2.834, 6.125], [10.429, 0.652, 12.293], [7.948, 1.792, 12.645], [0.571, 7.324, 5.68], [4.574, 1.642, 6.498], [4.758, 7.742, 8.519], [3.326, 2.25, 10.986], [-0.028, 0.879, 10.694], [5.837, 0.487, 10.223], [3.841, 1.018, 11.904], [0.358, 5.767, 6.119], [8.822, 0.422, 12.53], [1.018, 9.115, 10.265], [5.62, 6.753, 7.582], [9.351, 6.058, 8.645], [1.59, 5.409, 10.199], [8.784, 5.02, 9.767], [4.083, 9.208, 6.104], [3.887, 5.358, 10.604], [0.406, 6.097, 12.867], [9.804, 0.37, 7.338], [9.67, 7.401, 9.459], [4.896, 7.964, 5.38], [0.142, 5.61, 7.74], [4.504, 1.344, 8.103], [6.382, 1.406, 12.598], [1.986, 5.672, 12.799], [0.369, 1.413, 8.043], [4.37, 0.25, 5.68], [2.557, 4.964, 11.494], [9.456, 5.36, 5.384], [0.428, 7.537, 12.155], [3.315, 7.041, 8.685], [1.462, 8.708, 11.752], [5.367, 0.44, 11.783], [8.207, 6.273, 7.531], [3.06, 4.377, 6.439], [7.349, 2.369, 7.128], [6.273, 6.117, 18.138], [9.802, 5.452, 24.183], [6.306, 8.259, 24.238], [8.061, 8.416, 20.242], [1.056, 9.41, 23.807], [9.804, 0.202, 24.184], [8.053, 4.16, 23.812], [10.361, 6.238, 14.342], [1.054, 7.94, 22.417], [1.052, 5.416, 22.225], [2.803, 5.453, 24.178], [10.348, 1.838, 16.107], [1.286, 7.81, 19.025], [2.804, 1.577, 22.708], [0.194, 1.992, 13.177], [8.056, 9.409, 23.812], [6.301, 3.01, 24.239], [6.303, 1.573, 22.714], [1.053, 4.16, 23.807], [8.052, 2.689, 22.425], [4.608, 2.592, 18.732], [2.805, 6.826, 22.709], [9.134, 4.942, 19.485], [4.562, 10.666, 22.226], [6.883, 4.472, 19.573], [2.805, 8.263, 24.234], [4.559, 5.417, 22.227], [4.554, 4.16, 23.809], [2.583, 6.932, 17.124], [4.577, 5.39, 19.003], [1.036, 9.865, 20.164], [8.055, 7.939, 22.423], [8.996, 4.293, 15.546], [8.318, 5.924, 17.705], [8.053, 5.413, 22.228], [2.444, 5.887, 18.935], [9.012, 6.342, 15.791], [4.419, 0.738, 19.967], [4.556, 7.941, 22.42], [9.802, 1.574, 22.711], [3.106, 9.575, 20.302], [9.804, 3.679, 20.818], [4.396, 7.935, 14.647], [6.033, 2.088, 20.541], [8.053, 10.664, 22.229], [6.979, 2.607, 18.588], [6.303, 5.45, 24.186], [4.774, 7.775, 18.32], [5.449, 6.531, 16.358], [7.931, 0.663, 18.852], [1.052, 10.666, 22.225], [9.887, 1.147, 17.982], [9.807, 8.262, 24.235], [4.562, 8.175, 20.211], [4.558, 9.41, 23.809], [1.052, 2.689, 22.418], [1.083, 3.106, 20.185], [1.4, 2.328, 18.228], [5.811, 9.788, 19.908], [1.375, 3.86, 14.814], [6.305, 6.824, 22.712], [4.554, 2.691, 22.419], [9.803, 6.825, 22.71], [6.304, 0.2, 24.188], [2.805, 0.203, 24.177], [0.665, 10.016, 18.116], [2.802, 3.012, 24.233], [5.578, 9.556, 16.529], [4.802, 3.987, 20.38], [2.73, 1.67, 20.672], [9.804, 3.012, 24.236], [9.777, 9.22, 20.615], [9.158, 6.752, 20.354], [2.851, 1.868, 16.006], [6.563, 4.692, 14.274], [2.818, 4.194, 20.24], [2.512, 9.23, 16.416], [4.923, 2.819, 15.017], [3.478, 0.534, 18.154], [3.018, 2.096, 17.641], [7.233, 10.089, 17.387], [10.407, 7.707, 16.599], [1.259, 8.341, 17.361], [10.189, 3.004, 14.771], [8.833, 10.247, 16.584], [6.344, 7.138, 20.569], [6.471, 4.117, 17.057], [4.168, 8.25, 16.458], [0.07, 1.222, 20.014], [6.68, 3.201, 15.422], [5.346, 6.884, 12.481], [7.47, 7.087, 14.817], [6.781, 1.593, 16.767], [3.015, 6.866, 20.608], [0.656, 4.902, 18.96], [8.922, 3.008, 18.347], [7.522, 8.386, 18.284], [3.132, 4.147, 17.124], [5.691, 6.443, 14.325], [3.228, 3.824, 15.325]]}, "run_times": ["melt and quench of 2 cells with the learned potential PET-MAD, 64 runs (172 atoms): 2,149 to 5,078 s each on 4 vCPUs (AMD EPYC, Intel Xeon).", "r²SCAN relaxation, 128 runs (172 atoms): 144 to 738 s each on 16 vCPUs (AMD EPYC, Intel Xeon).", "HSE06 single point, 4 runs (172 atoms): 580 to 1,245 s each on 16 vCPUs (AMD EPYC, Intel Xeon)."]}